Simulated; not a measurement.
{"formula": "PbZrO3", "space_group": "R-3", "property": "effective masses", "method": {"name": "r²SCAN+rVV10 without spin–orbit coupling or phonons, as the bare bands' conductivity masses, averaged over each edge's carriers at 300 K", "program": "The DFT code and BoltzTraP2 26.3.1", "known_error": "Without spin–orbit coupling, masses in compounds of Tl, Pb, Bi, Po or At can be far off, and in our tests on two lead chalcogenides were about four times the measured ones or more."}, "notes": ["A carrier's mass is the harmonic mean over directions.", "The distance to the next band is the least at one k-point, among the states within 0.1 eV of the edge.", "Spin–orbit coupling on its heavy atoms can change the masses markedly.", "Coordinates of k are in the reciprocal axes of the conventional cell.", "The remaining notes are on the crystal's structure and ground state.", "The gap in r²SCAN+rVV10 is typically 20 to 30% too narrow, by our tests.", "With spin–orbit coupling a gap in r²SCAN+rVV10 is usually too narrow, so it needn't be nearer the real one than the gap without."], "caution": "The crystal's structure or ground state is in some doubt; see the notes after the results.", "values": {"electron_mass_mₑ": 1.1, "electron_masses_by_direction_mₑ": {"in the ab plane": 0.93, "along c": 1.8}, "electron_density_of_states_mass_mₑ": 4.1, "effective_density_of_conduction_states_at_300_K_per_cm3": 2.1e+20, "conduction_bottom_at": "near k = (0.56, −0.25, 0.17)", "distance_to_the_next_conduction_band_eV": 0.35, "hole_mass_mₑ": 0.99, "hole_masses_by_direction_mₑ": {"in the ab plane": 0.78, "along c": 2.1}, "hole_density_of_states_mass_mₑ": 1.0, "effective_density_of_valence_states_at_300_K_per_cm3": 2.6e+19, "valence_top_at": "Γ", "distance_to_the_next_valence_band_eV": 0.81}, "structure": {"cell": {"a": 5.561, "c": 18.403}, "sites": [["Pb", "6c", 0, 0, 0.1203], ["Zr", "6c", 0, 0, 0.3367], ["O", "18f", 0.0042, 0.3652, 0.939]], "relaxed_in": "r²SCAN+rVV10", "starting_structure": "a calculated one from the Alexandria database"}, "ground_state": {"method": "r²SCAN+rVV10", "program": "dft", "energy_above_hull_meV_per_atom": 89, "magnetic_order": "none"}, "notes_on_the_results": {"notes": ["The remaining notes are on the crystal's structure and ground state.", "Another structure of this formula, a measured one (COD 2003071) in space group Pbam, lies 63 meV per atom below the crystal."]}, "run_times": {"this_property": ["r²SCAN+rVV10 single point with band energies, 2 runs (10 atoms, 4×4×4 k-mesh): 8 s (bands at 1 k-point) and 13 s (bands at 56 k-points) on 4 vCPUs (AMD EPYC).", "r²SCAN+rVV10 single point with band energies, 4 runs (10 atoms, 4×4×4 k-mesh): from 7 s to 9 s (both of those: bands at 320 k-points) on 16 vCPUs (AMD EPYC), summing to 34 s.", "BoltzTraP2, band interpolation and Boltzmann transport (10 atoms, 3 bands, 574 irreducible k-points): 5 s on 4 vCPUs (Intel Xeon).", "Together these used 11 vCPU-minutes."]}}